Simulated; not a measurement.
{"formula": "K5BaNbAs4", "space_group": "Cc", "property": "orbital make-up of the electronic states", "method": {"name": "r²SCAN+rVV10, with Löwdin's projections of the states", "program": "our DFT code", "known_error": "In our tests on 61 crystals, our DFT code and VASP agreed within 0.05 eV on a centre and 1 point on a share nine times in ten, but another choice of orbitals often changes a share by 10 to 60% of itself, and typically moves a centre by 0.1 eV, or by 0.3 for an early metal's d and 0.7 for a metal's p."}, "notes": ["Our DFT code projects the states on free atoms' orbitals, made orthogonal by Löwdin's method, and our own script averages over energy, so counts and shares are approximate.", "A shell's centre is the mean energy of the middle 80% of its filled states, over all its element's atoms, and its marks are the means around their 10% and 90% points. Its count includes its share of the bonds, so a formally empty shell has one too.", "Energies are from the valence-band top, and states are counted down to −17 eV. A shell may have gaps between its marks, so its centre is a mean and needn't be a level. Weight in a distant band can pull a mark far out, and the centre too.", "The shares of the highest filled and the lowest empty state are means over any states that are degenerate with them. Those within 0.3 eV can differ, since a flatter band nearby can outweigh that state.", "The empty d shell of Ba is projected on for the shares, and not for the counts.", "The d shell of Ba is wide enough to take in part of the neighbours' states, so its weight in the filled states can be too high.", "These states are calculated without spin–orbit coupling, which would split Ba 5p.", "The remaining notes are on the crystal's structure and ground state.", "The gap in r²SCAN+rVV10 is typically 20 to 30% too narrow, by our tests."], "caution": "Some of these results are doubtful; see the notes after them.", "structure": {"cell": {"a": 10.315, "b": 17.973, "c": 8.068, "beta": 91.4}, "sites": [["K", "4a", 0, 0.029, 0], ["K", "4a", 0.0075, 0.3618, 0.3248], ["K", "4a", 0.2274, 0.4298, 0.7957], ["K", "4a", 0.2898, 0.0694, 0.3379], ["K", "4a", 0.2954, 0.2655, 0.5002], ["Ba", "4a", 0.2046, 0.2349, 0.0072], ["Nb", "4a", 0.0046, 0.1669, 0.609], ["As", "4a", 0.0011, 0.2988, 0.713], ["As", "4a", 0.0088, 0.1715, 0.3007], ["As", "4a", 0.2012, 0.103, 0.722], ["As", "4a", 0.3018, 0.3969, 0.1933]], "relaxed_in": "r²SCAN+rVV10", "starting_structure": "a calculated one from the Materials Project"}, "values": {"filled_shells": {"K 3p": {"electrons_per_atom": 6.0, "centre_eV": -14.37, "lower_mark_eV": -14.6, "upper_mark_eV": -14.1}, "Ba 5p": {"electrons_per_atom": 6.0, "centre_eV": -13.16, "lower_mark_eV": -13.2, "upper_mark_eV": -12.8}, "Nb 4d": {"electrons_per_atom": 4.1, "centre_eV": null, "lower_mark_eV": null, "upper_mark_eV": -1.3}, "As 4s": {"electrons_per_atom": 1.7, "centre_eV": -9.2, "lower_mark_eV": -9.5, "upper_mark_eV": -9.0}, "As 4p": {"electrons_per_atom": 4.4, "centre_eV": -1.11, "lower_mark_eV": -2.0, "upper_mark_eV": -0.2}}, "shares_within_0.3_eV_of_the_valence_band_top_percent": {"As 4p": 89, "Ba 5d": 3, "Nb 4d": 1, "the rest": 7}, "shares_within_0.3_eV_of_the_conduction_band_bottom_percent": {"Nb 4d": 28, "Ba 5d": 15, "As 4p": 8, "As 4s": 6, "the rest": 42}, "shares_of_the_highest_filled_state_percent": {"As 4p": 93, "Ba 5d": 2, "the rest": 5}, "shares_of_the_lowest_empty_state_percent": {"Nb 4d": 26, "As 4s": 10, "Ba 5d": 6, "As 4p": 3, "the rest": 55}}, "ground_state": {"method": "r²SCAN+rVV10", "program": "our DFT code", "energy_above_hull_meV_per_atom": 0, "magnetic_order": "none"}, "notes_on_the_results": {"notes": ["Part of Nb 4d lies far down, among the s bands, which pull its lower mark down to −5.3 eV, and can pull its centre too, which comes out at −1.68 eV, so neither is given as a value.", "The highest energy at which K 3p holds most of the states is −13.97 eV, and the next band begins 0.75 eV above that. The highest energy at which Ba 5p holds most of the states is −13.07 eV, and the next band begins 3.30 eV above that.", "The rest of the states lies in shells that aren't named, such as most elements' outer s, or in no orbital, as between the atoms. At the conduction-band bottom it is so large that the named shells are a poor description. Most metals' empty p shells aren't projected on, so their neighbours' counts and shares take in part of that weight."]}, "run_times": {"this_property": ["Our DFT code, r²SCAN+rVV10 single point with density of states, 2 runs (22 atoms, 3×3×3 k-mesh, 7×7×7 k-mesh for the density of states): 4.5 to 5.3 min each on 16 vCPUs (Intel Xeon).", "Of these, the runs added for the analysis of the shells (methods run: r²SCAN+rVV10) used 72 vCPU-minutes.", "Of these, the runs added for the analysis of the band edges (methods run: r²SCAN+rVV10) used 85 vCPU-minutes.", "A calculation may also rest on runs that weren't added for it."]}}